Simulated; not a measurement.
{"formula": "CaTiO3", "space_group": "Pnma", "property": "surface energy and band edges", "of": {"face": "(1 0 0)", "termination": "2 O, with Ca at 0.92 Å beneath it as cut"}, "method": {"name": "r²SCAN on a slab, with HSE06 for the band edges that are marked so", "program": "dft", "known_error": "In our tests on ten faces, ionisation energies were on average 0.4 eV off in HSE06 and 0.8 in r²SCAN, and up to 1.1 and 1.7 too low (MgO), and seven faces' affinities 0.3 and 0.4 eV off on average, and up to 0.9 and 1.2; the surface energy is untested."}, "notes": ["The band edges are the crystal's own, and leave out the face's states in the gap.", "The cut breaks 14.7 Ca–O (2.44 to 2.58 Å) and 9.8 Ti–O (1.96 Å) bonds per nm², besides 2.4 Ca–O (3.09 Å) contacts, for the two new faces together.", "The slab is bare and stoichiometric. A learned potential (PET-OMat) chose its cut and starting positions, from which r²SCAN relaxed it, with its middle held. A reconstruction may have been missed.", "The remaining notes are on the crystal's structure and ground state.", "The gap in r²SCAN is typically 20 to 30% too narrow, by our tests."], "caution": "Some of these results are doubtful; see the notes after them.", "values": {"surface_energy_J_per_m2": 1.19, "ionisation_energy_eV": 6.83, "electron_affinity_eV": 4.01, "ionisation_energy_hse06_eV": 7.54, "electron_affinity_hse06_eV": 3.62, "gap_at_face_eV": 2.59, "filled_surface_states_above_valence_top_eV": 0.24, "tensile_surface_stress_averaged_over_directions_N_per_m": 0.6, "outer_atoms_move_out_from_slab_middle_A": {"O": -0.21}}, "structure": {"cell": {"a": 5.451, "b": 7.624, "c": 5.362}, "sites": [["Ca", "4c", 0.0419, 0.25, 0.4912], ["Ti", "4a", 0, 0, 0], ["O", "4c", 0.481, 0.25, 0.5768], ["O", "8d", 0.21, 0.5403, 0.7094]], "relaxed_in": "r²SCAN", "starting_structure": "a measured one from the Crystallography Open Database", "slab": {"atoms": 60, "thickness_A": 16.4, "surface_cell": {"a": 5.36, "b": 7.62, "gamma": 90.0}}}, "ground_state": {"method": "r²SCAN", "program": "dft", "energy_above_hull_meV_per_atom": 0, "magnetic_order": "none"}, "notes_on_the_results": {"notes": ["The surface stress isn't converged with thickness: a thinner slab gives 0.4 N/m."]}, "run_times": {"this_property": ["The learned potential PET-OMat, first guess at the structure, which DFT may not use (20 atoms): 9 s on 4 vCPUs (AMD EPYC).", "The learned potential PET-OMat, screening and relaxations of candidate slabs, 3 runs (at most 128 atoms): from 94 s (1 face) to 9.7 min (12 faces) on 16 vCPUs (AMD EPYC), summing to 14 min.", "r²SCAN relaxation in a fixed cell, 6 runs (9 k-points, cell with vacuum): from 44 s (40 atoms, 7 steps) to 7.6 min (60 atoms, 10 steps) on 16 vCPUs, summing to 19 min.", "r²SCAN single point, 8 runs: from 6 s (20 atoms, 60 k-points) to 57 s (40 atoms, 12 k-points, cell with vacuum) on 4 vCPUs (AMD EPYC), summing to 3.6 min.", "r²SCAN single point, 5 runs (cell with vacuum): from 26 s (40 atoms, 16 k-points) to 83 s (60 atoms, 12 k-points) on 16 vCPUs, summing to 4.5 min.", "r²SCAN single point with band energies, 3 runs (60 atoms, cell with vacuum): from 89 s to 2.8 min (both of those: 12 k-points, bands at 22 k-points) on 16 vCPUs, summing to 5.9 min.", "r²SCAN single point with band energies, 2 runs (20 atoms, bands at 1 k-point): 7 s (32 k-points) and 8 s (54 k-points) on 4 vCPUs (AMD EPYC).", "HSE06 single point with band energies (20 atoms, 54 k-points, bands at 3 k-points): 2.8 min on 16 vCPUs (Intel Xeon).", "HSE06 single point, 3 runs (40 atoms, cell with vacuum): from 3.9 min (6 k-points) to 7.2 min (9 k-points) on 16 vCPUs, summing to 15 min.", "Together these used 16 vCPU-hours.", "These runs were for 3 cuts of its faces together."]}}